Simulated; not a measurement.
{"formula": "Bi14PdBr16", "space_group": "P-1", "property": "effective masses", "method": {"name": "r²SCAN+rVV10 without spin–orbit coupling or phonons, as the bare bands' conductivity masses, averaged over each edge's carriers at 300 K", "program": "The DFT code and BoltzTraP2 26.3.1", "known_error": "Without spin–orbit coupling, masses in compounds of Tl, Pb, Bi, Po or At can be far off, and in our tests on two lead chalcogenides were about four times the measured ones or more."}, "notes": ["A carrier's mass is the harmonic mean over directions.", "The distance to the next band is the least at one k-point, among the states within 0.1 eV of the edge.", "Spin–orbit coupling on its heavy atoms can change the masses markedly.", "Coordinates of k are in the reciprocal axes of the conventional cell.", "The remaining notes are on the crystal's structure and ground state.", "Without spin–orbit coupling, the gap in r²SCAN+rVV10 of a compound of Pb, Bi or Po can be far wider than the real one, as it is in PbTe and Bi₂Te₃.", "With spin–orbit coupling a gap in r²SCAN+rVV10 is usually too narrow, so it needn't be nearer the real one than the gap without."], "caution": "The crystal's structure or ground state is in some doubt; see the notes after the results.", "values": {"electron_mass_mₑ": 2.4, "electron_masses_by_direction_mₑ": {"at 3° from c": 0.99, "at 10° from the normal to the ac plane": 6.3, "at 3° from the normal to the bc plane": 13}, "electron_density_of_states_mass_mₑ": 4.5, "effective_density_of_conduction_states_at_300_K_per_cm3": 2.4e+20, "conduction_bottom_at": "zone-boundary point k = (0.5, 0, −0.5)", "distance_to_the_next_conduction_band_eV": 0.0, "hole_mass_mₑ": 1.7, "hole_masses_by_direction_mₑ": {"at 15° from c": 0.95, "at 18° from [011]": 1.6, "at 5° from the normal to the bc plane": 14}, "hole_density_of_states_mass_mₑ": 2.9, "effective_density_of_valence_states_at_300_K_per_cm3": 1.2e+20, "valence_top_at": "zone-boundary point k = (0, 0, 0.5)", "distance_to_the_next_valence_band_eV": 0.06}, "structure": {"cell": {"a": 10.794, "b": 10.954, "c": 11.129, "alpha": 118.42, "beta": 108.94, "gamma": 91.59}, "sites": [["Bi", "2i", 0.0001, 0.8112, 0.699], ["Bi", "2i", 0, 0.3056, 0.0927], ["Bi", "2i", 0.1546, 0.9389, 0.236], ["Bi", "2i", 0.1556, 0.1248, 0.8945], ["Bi", "2i", 0.2538, 0.9022, 0.9875], ["Bi", "2i", 0.351, 0.3937, 0.7857], ["Bi", "2i", 0.3751, 0.6596, 0.5256], ["Pd", "1a", 0, 0, 0], ["Br", "2i", 0.1288, 0.6733, 0.3637], ["Br", "2i", 0.1688, 0.1374, 0.6001], ["Br", "2i", 0.2056, 0.515, 0.6165], ["Br", "2i", 0.205, 0.4743, 0.9618], ["Br", "2i", 0.3684, 0.3752, 0.2928], ["Br", "2i", 0.4213, 0.9249, 0.7734], ["Br", "2i", 0.4943, 0.2141, 0.5792], ["Br", "2i", 0.4948, 0.3026, 0.9839]], "relaxed_in": "r²SCAN+rVV10", "starting_structure": "a measured one from the Crystallography Open Database"}, "ground_state": {"method": "r²SCAN+rVV10", "program": "dft", "energy_above_hull_meV_per_atom": 17, "magnetic_order": "none"}, "notes_on_the_results": {"notes": ["The valence band comes within 0.02 eV of its top at the zone-boundary point k = (0.5, 0, −0.5) too.", "The remaining notes are on the crystal's structure and ground state.", "The ground state's band edges weren't searched for again with spin–orbit coupling, so its gap with that may be too wide."]}, "run_times": {"this_property": ["r²SCAN+rVV10 single point with band energies, 6 runs (31 atoms, 12 k-points): from 16 s (bands at 1 k-point) to 3.9 min (bands at 241 k-points) on 16 vCPUs, summing to 13 min.", "BoltzTraP2, band interpolation and Boltzmann transport (31 atoms, 6 bands, 509 irreducible k-points): 4 s on 4 vCPUs (AMD EPYC).", "Together these used 3.5 vCPU-hours."]}}